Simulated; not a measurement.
{"formula": "NiRuAs", "space_group": "P2_1/m", "property": "orbital make-up of the electronic states", "method": {"name": "r²SCAN, with Löwdin's projections of the states", "program": "our DFT code", "known_error": "In our tests on 61 crystals, our DFT code and VASP agreed within 0.05 eV on a centre and 1 point on a share nine times in ten, but another choice of orbitals often changes a share by 10 to 60% of itself, and typically moves a centre by 0.1 eV, or by 0.3 for an early metal's d and 0.7 for a metal's p."}, "notes": ["Our DFT code projects the states on free atoms' orbitals, made orthogonal by Löwdin's method, and our own script averages over energy, so counts and shares are approximate.", "A shell's centre is the mean energy of the middle 80% of its filled states, over all its element's atoms, and its marks are the means around their 10% and 90% points. Its count includes its share of the bonds, so a formally empty shell has one too.", "Energies are from the Fermi level, and states are counted down to −12 eV, or −17 for As 4s and As 4p. A shell may have gaps between its marks, so its centre is a mean and needn't be a level. Weight in a distant band can pull a mark far out, and the centre too.", "Densities of states are of both spins, and are converged to about 5%, except beside narrow peaks and in dips. Those at the Fermi level are averaged over about 0.1 eV, so beside a steep edge they take in its tail.", "The rest of the states lies in shells that aren't named, such as most elements' outer s, or in no orbital, as between the atoms. Most metals' empty p shells aren't projected on, so their neighbours' counts and shares take in part of that weight."], "structure": {"cell": {"a": 5.932, "b": 3.746, "c": 10.449, "beta": 90.7}, "sites": [["Ni", "2e", 0.0033, 0.25, 0.0849], ["Ni", "2e", 0.3716, 0.25, 0.2082], ["Ni", "2e", 0.8604, 0.25, 0.4573], ["Ru", "2e", 0.3474, 0.25, 0.9012], ["Ru", "2e", 0.4716, 0.25, 0.6192], ["Ru", "2e", 0.9585, 0.25, 0.7171], ["As", "2e", 0.2483, 0.25, 0.4183], ["As", "2e", 0.7491, 0.25, 0.2493], ["As", "2e", 0.7495, 0.25, 0.9178]], "relaxed_in": "r²SCAN", "starting_structure": "a calculated one from the Alexandria database"}, "values": {"filled_shells": {"Ni 3d": {"electrons_per_atom": 8.9, "centre_eV": -2.24, "lower_mark_eV": -4.3, "upper_mark_eV": -0.7}, "Ru 4d": {"electrons_per_atom": 7.4, "centre_eV": -2.47, "lower_mark_eV": -5.6, "upper_mark_eV": -0.4}, "As 4s": {"electrons_per_atom": 1.5, "centre_eV": -13.04, "lower_mark_eV": -13.8, "upper_mark_eV": -9.6}, "As 4p": {"electrons_per_atom": 3.5, "centre_eV": -5.63, "lower_mark_eV": -7.4, "upper_mark_eV": -3.0}}, "states_at_the_fermi_level_per_eV_per_atom": 0.53, "mean_states_per_eV_per_atom_in_ranges_from_the_fermi_level": {"−1.5 to 0 eV": 1.15, "−0.3 to 0 eV": 0.92, "0 to 0.3 eV": 0.48, "0 to 1.5 eV": 0.5}, "shares_at_the_fermi_level_percent": {"Ru 4d": 63, "Ni 3d": 26, "As 4p": 7, "As 4s": 2, "the rest": 2}, "states_at_the_fermi_level_per_eV_per_atom_of_its_element": {"Ni 3d": 0.41, "Ru 4d": 1.0, "As 4s": 0.028, "As 4p": 0.11}}, "ground_state": {"method": "r²SCAN", "program": "our DFT code", "energy_above_hull_meV_per_atom": 64, "magnetic_order": "none"}, "notes_on_the_results": {"notes": ["Within 1.5 eV of the Fermi level the density of states, per eV and atom and averaged over about 0.1 eV, is highest (1.67) at the lower end of that range. Within 1.5 eV of the Fermi level it is lowest (0.29) at +0.75 eV."]}, "run_times": {"this_property": ["Our DFT code, r²SCAN single point with density of states (18 atoms, 240 k-points, 1,386-point k-mesh for the density of states): 2.5 min on 16 vCPUs (Intel Xeon)."]}}